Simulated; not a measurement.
{"formula": "Ag3CrO4Cl", "space_group": "P4/nmm", "property": "Seebeck coefficient against doping and temperature", "of": {"carriers": "electrons"}, "method": {"name": "Boltzmann equation at a constant relaxation time, on r²SCAN's bands with spin–orbit coupling", "program": "The DFT code and BoltzTraP2 26.3.1", "known_error": "In our only tests with gaps over 1 eV in r²SCAN, on three oxides and TiCoSb, whose gaps reach 2.2 eV, it fell short of all 14 measured coefficients, typically by a third."}, "notes": ["BoltzTraP2 interpolated the bands from 122 k-points that symmetry leaves distinct, and misses further points near the edges by about 2 meV.", "Each mass is that of one parabolic band with as many electrons and the same conductivity or Seebeck coefficient. Those are of the electrons alone, and count the undoped crystal's own among them.", "The values without an axis are for grains of all orientations side by side.", "While one sign of carrier conducts, the coefficient depends on how the relaxation time changes with energy, and not on its length. The second set of values has scattering in proportion to the density of states, which in doped crystals missed measurements by more, nearly always falling short, and sometimes had the wrong sign.", "Doping only moves the Fermi level in the static crystal's bands, which is crude at 10²¹ per cm³. Phonon drag and polarons are left out, and whether the crystal can be so doped or so heated isn't calculated.", "The remaining notes are on the crystal's structure and ground state.", "The gap in r²SCAN is typically 20 to 30% too narrow, by our tests."], "caution": "Some of these results are doubtful; see the notes after them.", "values": {"net_doping_per_cm3": [1e+18, 1e+19, 1e+20, 1e+21], "seebeck_coefficient_microvolt_per_K": {"300 K": [-619, -422, -234, -88], "600 K": [-720, -522, -326, -145], "900 K": [-664, -573, -377, -188]}, "seebeck_coefficient_with_scattering_by_density_of_states_microvolt_per_K": {"300 K": [-543, -346, -162, -42], "600 K": [-644, -446, -252, -82], "900 K": [-613, -503, -307, -123]}, "seebeck_coefficient_by_axis_microvolt_per_K": {"a": {"300 K": [-619, -422, -233, -84], "600 K": [-713, -515, -319, -134], "900 K": [-733, -564, -366, -176]}, "c": {"300 K": [-619, -422, -235, -94], "600 K": [-732, -534, -338, -162], "900 K": [-566, -588, -394, -205]}}, "conductivity_over_relaxation_time_1e18_per_ohm_m_s": {"300 K": [0.013, 0.12, 1.2, 11], "600 K": [0.011, 0.11, 1.1, 9.6], "900 K": [0.0097, 0.088, 0.87, 7.8]}, "conductivity_over_relaxation_time_by_axis_1e18_per_ohm_m_s": {"a": {"300 K": [0.012, 0.12, 1.2, 11], "600 K": [0.011, 0.11, 1.0, 9.0], "900 K": [0.0086, 0.081, 0.8, 7.0]}, "c": {"300 K": [0.013, 0.13, 1.3, 12], "600 K": [0.012, 0.12, 1.2, 11], "900 K": [0.012, 0.1, 1.0, 9.4]}}, "undoped_seebeck_coefficient_microvolt_per_K": {"900 K": 270}, "undoped_seebeck_coefficient_with_scattering_by_density_of_states_microvolt_per_K": {"900 K": 216}, "undoped_seebeck_coefficient_by_axis_microvolt_per_K": {"a": {"900 K": -336}, "c": {"900 K": 545}}, "undoped_conductivity_over_relaxation_time_1e18_per_ohm_m_s": {"900 K": 0.0047}, "undoped_conductivity_over_relaxation_time_by_axis_1e18_per_ohm_m_s": {"a": {"900 K": 0.0022}, "c": {"900 K": 0.0097}}, "undoped_carriers_of_each_sign_per_cm3": {"900 K": 1.9e+17}, "fermi_level_above_the_conduction_band_bottom_eV": {"300 K": [-0.12, -0.06, 0.01, 0.12], "600 K": [-0.3, -0.18, -0.06, 0.09], "900 K": [-0.51, -0.33, -0.15, 0.05]}, "conductivity_mass_in_electron_masses": {"300 K": [2.3, 2.3, 2.3, 2.5], "600 K": [2.6, 2.6, 2.6, 2.9], "900 K": [3.2, 3.2, 3.2, 3.6]}, "seebeck_mass_in_electron_masses": {"300 K": [2.6, 2.7, 2.8, 3.1], "600 K": [2.9, 2.9, 2.9, 2.9], "900 K": [2.9, 2.9, 2.9, 2.9]}, "highest_power_factor_over_relaxation_time_1e10_W_per_m_K2_s": {"300 K": 9.6, "600 K": 20, "900 K": 27}, "doping_at_that_power_factor_per_cm3": {"300 K": 5e+20, "600 K": 8e+20, "900 K": 1e+21}, "seebeck_coefficient_at_that_power_factor_microvolt_per_K": {"300 K": -122, "600 K": -164, "900 K": -188}, "gap_of_these_bands_eV": 1.31}, "structure": {"origin_choice": 2, "cell": {"a": 7.356, "c": 5.266}, "sites": [["Ag", "2c", 0.25, 0.25, 0.383], ["Ag", "4d", 0, 0, 0], ["Cr", "2b", 0.75, 0.25, 0.5], ["Cl", "2c", 0.25, 0.25, 0.8615], ["O", "8i", 0.25, 0.5691, 0.3123]], "relaxed_in": "r²SCAN", "starting_structure": "a measured one from the Crystallography Open Database"}, "ground_state": {"method": "r²SCAN", "program": "dft", "energy_above_hull_meV_per_atom": 4, "magnetic_order": "none"}, "notes_on_the_results": {"notes": ["The undoped crystal's own electrons and holes change the coefficient by 10 μV/K or more up to 10¹⁸ per cm³ at 900 K, and the second set's often at heavier doping and lower temperature too. Those values hang on the gap, and on giving electrons and holes the same relaxation time. r²SCAN usually makes a gap too narrow. HSE06 gives these bands a gap of 2.25 eV.", "The bands have a gap of 1.31 eV, against a gap of 1.33 eV without spin–orbit coupling.", "Within 0.3 eV of their bottom, the conduction bands have minima at Γ (one valley) and at Γ (one valley, 0.06 eV higher).", "The undoped values hang on the gap, and the coefficient above all on the assumption that electrons and holes have the same relaxation time. At 300 and 600 K the gap is too wide for the sums to give them.", "The highest power factor is sought among the dopings of 10¹⁷ to 10²¹ per cm³ that give the coefficient the carriers' own sign, and leave the Fermi level within 0.5 eV of the gap. At 900 K it is still rising at one of those limits."]}, "run_times": {"this_property": ["r²SCAN+SOC single point with band energies, 3 runs (18 atoms, 45 k-points): from 10 s (bands at 24 k-points) to 64 s (bands at 102 k-points) on 16 vCPUs, summing to 92 s.", "BoltzTraP2, band interpolation and Boltzmann transport (18 atoms, 16 bands, 122 irreducible k-points): 5 s on 4 vCPUs (AMD EPYC).", "BoltzTraP2, band interpolation and search for valleys (18 atoms, 16 bands, 122 irreducible k-points): 3 s on 4 vCPUs (AMD EPYC).", "Together these used 25 vCPU-minutes."]}}